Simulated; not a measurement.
{"title": "A matched pair for the selective deposition of Mo: MoCp₂H₂, with no inhibitor, on TaN(100) and on SiO₂", "precursor": "MoCp₂H₂ [bis(cyclopentadienyl)dihydridomolybdenum]", "co-reactant": "H₂ [hydrogen]", "series": ["Selective deposition: MoCp₂H₂ [bis(cyclopentadienyl)dihydridomolybdenum], with no inhibitor, on two surfaces. The first is each member in turn, and the second is amorphous SiO₂ with 4.1 OH per nm²", "Selective deposition: each precursor, with no inhibitor, on two surfaces. The first is bare cubic TaN(100), distorted, and the second is amorphous SiO₂ with 4.1 OH per nm²"], "method": "Plane-wave PAW DFT, on periodic slabs. Learned potentials quenched any glass and proposed the poses and paths, and r²SCAN+rVV10 refined the lowest, so it gives the structures, bond lengths and charges. The other functionals' energies are single points on those structures, with hybrids only where the slab has a gap. A lower pose or path may exist, and only a few sorts of first reaction were searched.", "known_errors": "Such calculations failed our test of whether they predict a measured selectivity. A kinetic rule, which we fixed beforehand, turned their energies into a call of growth on one surface, on the other, or with no selectivity. It was right for 22 of 50 published cases (44%), where always saying “no selectivity” is right for 25. Of the 25 selective cases it got 6 and had 3 backwards, and it called 9 of the other 25 selective. Where all the functionals agreed it was right for 19 of 38. On 24 further cases it got 11, as does that same guess. This tests the slabs, the energies and that rule together, and says nothing of any one energy's accuracy. The simpler comparisons of rates that are given here weren't tested themselves, and neither they nor the methods' agreement should be read as a forecast of whether or where a film grows. Each surface is one small, ideal patch, which is taken to stay as it is. A rate is that of the most reactive site that was found, however scarce, so a face with few such sites can seem as reactive as one with many. Steps, grain boundaries, dirt, later reactions, the precursor's decomposition in the gas and the growth of nuclei are left out, so a ratio of first steps' rates isn't a film's selectivity. This method's transition states missed our check against measurements: r²SCAN+rVV10 put 18 of 19, mostly of small molecules on silicon and metals, lower against the gas than experiments do, and was off by 0.38 eV on average (76% of their mean size, or 3.7 decades in a rate at 250 °C), and rev-vdW-DF2 by 0.30 eV (59%). A second check judged r²SCAN+rVV10's mean errors by pass marks that we fixed beforehand. Its measurements are mostly of small molecules, and its desorptions mostly of weakly bound ones, near 200 K. The 55 free-energy barriers to desorption from metals were 22% off, mostly too high, which passes, but is no better than guessing one value for all (rev-vdW-DF2 was 30% off, mostly too low, and misses). Without Au and Ag r²SCAN+rVV10's error is 32%, which would miss. The 31 on bare oxides and graphite were 18% off, which passes (rev-vdW-DF2 was 29% off, and misses). The 20 prefactors of desorption were 1.5 decades off, mostly too high, which only just passes, but is no better than guessing one value for all. The 16 free-energy barriers to a first reaction on metals were 26% off, mostly too low, which misses (rev-vdW-DF2 was 26% off, mostly too low, and misses). The 14 free-energy barriers to a layer's decomposition on metals were 51% off, mostly too high, which misses, and is no better than guessing one value for all (rev-vdW-DF2 was 50% off, and misses). The worst was four times too high, in a perfect layer that left its fragments no free site, and 3 more layers gave no value. The 10 chances that a precursor reacts at a collision were 4.2 decades off, too high in 8, which misses, and is no better than guessing one value for all (rev-vdW-DF2 was 4.0 decades off, too high in 8, and misses). About half of those references are our estimates from the dose that saturates a face, whereas the calculation is for its best site. The 12 chances that H₂ or CH₄ reacts at a collision with a metal were 1.6 decades off, too high in 12, which passes (rev-vdW-DF2 was 1.0 decades off, too high in 10, and passes). The 43 full layers' densities were 27% off, which misses. On metals the outcome was right for 42 of 43 molecules that react on heating, and 18 of 27 that leave whole, which misses. Another 5 of its slowest cases hadn't ended. No rate was checked for a precursor of Mo, Ru or Hf, on a native oxide, or for any precursor on a layer. The TaN(100) slab isn't in its lowest form. The values here count from the slab as it was prepared, unless they say otherwise. We didn't test whether a state has taken a lower form. Our TaN(100) has only three planes, which may be too few. The SiO₂ slab isn't in its lowest form. The values here count from the slab as it was prepared, unless they say otherwise.", "definitions": "Energies are electronic ones, in eV, with no zero-point term. A binding energy, a top and a reaction energy count from the surface and the molecule apart, and are negative where they lie lower. A reaction's top is its highest saddle, or what stands in for one, and its products may lie higher still. Its barrier is that top above the whole molecule's bound state, as it's given. No barrier was searched between that state and the gas or a path's start, so the desorption barrier is taken as the binding's size. A reaction's values are those of the site where its path was followed, and its product may lie lower at another. A table of the fastest reaction's rates takes each method's own fastest at each temperature. A star marks what is bound to the surface, and ·H a molecule or ligand that has taken up a hydrogen.", "rates": {"about": "Rates are by transition-state theory, from each named method's energies on r²SCAN+rVV10's structures, with a value for each temperature. The spread is the range of the methods' logarithms. rev-vdW-DF2 and optB88-vdW are close kin, so their agreement shows little. Gases are ideal, with their translation, rigid rotation, symmetry number and spin. Calculated vibrations are r²SCAN+rVV10's harmonic ones, of the whole molecule and of the surface's light atoms that it engages. A small imaginary one counts as real, and any under 50 cm⁻¹ is raised to that. Estimated vibrations come from a rule of ours, which turns a gas's rigid motions into soft vibrations and is fitted to calculated ones, so their prefactors are only typical ones. On 919 calculated states, most of them outside that fit, it misses the free energy's thermal part by 12% on average (about 13-fold in a rate at 280 °C), and by far more with bulky ligands, so it's shifted to match a like calculated state where there is one. Where H₂ meets a precursor's fragment, the estimate for a top or an added product is instead the median of the like calculated ones, which misses those by 7% on average. Every site is taken to cover 0.2 nm², to match the calculated one, to ignore its neighbours and to trap each molecule that strikes it while it's empty. Desorption follows from that by detailed balance. “At once” marks a constant over kT/h, about 10¹³ s⁻¹, where this theory fails and no spread is given. A reaction's rate is how fast an unreacted site is converted for good, if that were its only reaction. A product can fall back until its by-product leaves, or until a further step uses it up, which is assumed to take a second. Only the time that a site spends unreacted is counted, so a rate can exceed that step's. An H atom that splits off an arriving molecule on a metal is assumed not to return. The rate includes the wait for a molecule, so it can't exceed the collisions, and methods that all reach that limit may still differ on the barrier. Tunnelling, other conformers and a weakly bound molecule's free gliding are left out, so the spread isn't the whole error. These are single steps on an ideal face, and not rates of growth.", "celsius": [150, 250, 350], "pressures_Pa": {"precursor": 10, "co-reactant": 100}}, "surfaces": {"TaN(100)": {"is": "bare cubic TaN(100), distorted", "note": "Real cubic TaN has vacancies. This perfect, thin slab distorts, which lifts one top N in four and lowers the energy by about 0.17 eV for each top Ta. That pattern is this cell's, not a measured one, and an adsorbate can change it.", "work_function_eV": {"r²SCAN+rVV10": 3.34}}, "SiO₂": {"is": "amorphous SiO₂ with 4.1 OH per nm²", "note": "This is one patch of 1.5 nm² of one glass, whose sites differ from each other and from other patches'. It has strained small rings, and hollows about 5 Å deep.", "slab's_band_edges_from_the_vacuum_eV": {"r²SCAN+rVV10": {"highest_filled": -8.15, "lowest_empty": -1.93}, "HSE06-D3(BJ)": {"highest_filled": -9.09, "lowest_empty": -1.75}}}}, "precursor_on_the_clean_surfaces": {"TaN(100)": {"cell": "1.54 nm², 96 atoms before the gas, 3×3 k-points and 510 eV", "doubts": ["Some of these results are doubtful; see the notes after them."], "whole_molecule": {"held_by": "3 bonds between its C and the face's Ta, 1 bond between its Mo and the face's N and 2 bonds between its H and the face's Ta", "shortest_distances_Å": {"its C to the face's Ta": 2.2, "its Mo to the face's N": 2.11, "its H to the face's Ta": 1.93}, "its_most_stretched_bond": "Mo–C, by 113%", "bader_charge_of_the_bound_molecule_e": -1.28, "binding_energy_eV": {"r²SCAN+rVV10": -2.94, "rev-vdW-DF2": -2.47, "optB88-vdW": -2.69, "spread": "0.47 eV (16%)"}, "vibrations": "calculated", "desorption": {"log10_prefactor_per_second_at_250_C": 18.9, "log10_rate_constant_per_second": {"r²SCAN+rVV10": [-16.1, -9.4, -4.9], "rev-vdW-DF2": [-10.5, -4.9, -1.1], "optB88-vdW": [-13.1, -6.9, -2.8], "spread": [5.6, 4.5, 3.8]}}}, "fastest_reaction_by_r²SCAN+rVV10_at_250_C": {"equation": "MoCp₂H₂ → C₁₀H₁₁Mo* + H*, by C–H scission, on the face's metal atoms", "sort": "scission of one of its C–H bonds on the face's metal atoms", "lengths_at_its_top_Å": {"C–H, parting": 1.45}, "bader_charge_of_the_gas's_atoms_at_its_end_e": -1.73, "reaction_energy_eV": {"r²SCAN+rVV10": -3.53, "rev-vdW-DF2": -2.96, "optB88-vdW": -3.2, "spread": "0.57 eV (16%)"}, "vibrations": "calculated", "log10_prefactor_per_second_at_250_C": 12.7}, "other_reactions": [{"equation": "MoCp₂H₂ → C₁₀H₁₁Mo* + H*, by C–H scission, with the H going to the face's N", "doubts": ["Some of these results are doubtful; see the notes after them."], "r²SCAN+rVV10": {"reaction_energy_eV": -3.0}, "notes_on_the_results": {"doubts": ["At 250 °C its product mostly falls back.", "Its reaction energy is that of a lower form of the product, to which no way was calculated."]}}, {"equation": "MoCp₂H₂ → MoH₂(C₅H₅)* + C₅H₅*", "doubts": ["Some of these results are doubtful; see the notes after them."], "r²SCAN+rVV10": {"reaction_energy_eV": -4.03}, "notes_on_the_results": {"doubts": ["Another proposed path, which might be lower, came to nothing in DFT.", "One of its bonds parts where no saddle was located, so its saddle is that of another stage.", "Its saddle is very loose, or another motion's.", "Its reaction energy is that of a lower form of the product, to which no way was calculated."]}}, {"equation": "MoCp₂H₂ → MoH(C₅H₅)₂* + H*", "notes_on_the_results": {"doubts": ["No path was found."]}}], "notes_on_the_results": {"doubts": ["The bound molecule has a bond far longer than in the gas (Mo–C, by 113%), so it's only loosely called whole. Its binding, and the barriers that count from it, are those of a molecule that has already opened or partly come apart.", "No result was reached for scission of its Mo–H bond, which might be fast.", "The single point of the bound molecule has a force of 0.14 eV/Å, where the run that made its structure had 0.03. That run had no spin, and the single point has moments."]}}, "SiO₂": {"cell": "1.45 nm², 101 atoms before the gas, 1×1 k-points and 540 eV", "whole_molecule": {"held_by": "3 dihydrogen bonds between its H and the face's H", "shortest_distances_Å": {"its H to the face's H": 1.71}, "bader_charge_of_the_bound_molecule_e": 0.11, "binding_energy_eV": {"r²SCAN+rVV10": -1.25, "rev-vdW-DF2": -1.16, "optB88-vdW": -1.42, "HSE06-D3(BJ)": -1.36, "ωB97M-V": -1.31, "spread": "0.26 eV (21%)"}, "vibrations": "calculated", "desorption": {"log10_prefactor_per_second_at_250_C": 17.3, "log10_rate_constant_per_second": {"r²SCAN+rVV10": [3.9, 6.5, 8.2], "rev-vdW-DF2": [5.0, 7.4, 9.0], "optB88-vdW": [1.9, 4.9, 6.9], "HSE06-D3(BJ)": [2.5, 5.4, 7.3], "ωB97M-V": [3.2, 5.9, 7.7], "spread": [3.1, 2.5, 2.1]}}}, "fastest_reaction_by_r²SCAN+rVV10_at_250_C": {"equation": "O–H* + MoCp₂H₂ → O–MoH(C₅H₅)₂* + H₂", "doubts": ["Some of these results are doubtful; see the notes after them."], "sort": "exchange of its H with the face's O–H", "lengths_at_its_top_Å": {"O–H, parting": 2.14, "Mo–H, parting": 2.48, "H–H, forming": 0.76, "Mo–O, forming": 2.92}, "reaction_energy_with_the_by_product_in_the_gas_eV": {"r²SCAN+rVV10": -0.87, "rev-vdW-DF2": -0.86, "optB88-vdW": -1.23, "HSE06-D3(BJ)": -0.81, "ωB97M-V": -0.92, "spread": "0.42 eV (48%)"}, "desorption_barrier_of_the_by_product_eV": {"r²SCAN+rVV10": 0.06, "rev-vdW-DF2": 0.06, "optB88-vdW": 0.08, "HSE06-D3(BJ)": 0.08, "ωB97M-V": 0.08, "spread": "0.02 eV"}, "vibrations": "calculated", "log10_prefactor_per_second_at_250_C": 13.0, "notes_on_the_results": {"doubts": ["Bonds changed as its surface was relaxed, so that may differ from its description."]}}, "other_reactions": [{"equation": "O–H* + MoCp₂H₂ → O–MoH₂(C₅H₅)* + CpH", "r²SCAN+rVV10": {"reaction_energy_with_the_by_product_in_the_gas_eV": 1.22}}]}}, "co_reactant_on_the_clean_surface": {"TaN(100)": {"cell": "1.54 nm², 96 atoms before the gas, 3×3 k-points and 510 eV", "doubts": ["Some of these results are doubtful; see the notes after them."], "whole_molecule": {"held_by": "no bond or hydrogen bond, going by distances", "shortest_distances_Å": {"its H to the face's Ta": 2.24}, "bader_charge_of_the_bound_molecule_e": 0.0, "binding_energy_eV": {"r²SCAN+rVV10": -0.19, "rev-vdW-DF2": -0.08, "optB88-vdW": -0.08, "spread": "0.11 eV (58%)"}, "vibrations": "calculated", "desorption": {"log10_rate_constant_per_second": {"r²SCAN+rVV10": ["at once", "at once", "at once"], "rev-vdW-DF2": ["at once", "at once", "at once"], "optB88-vdW": ["at once", "at once", "at once"]}}}, "fastest_reaction_by_r²SCAN+rVV10_at_250_C": {"equation": "H₂ → H* + H*, on the face's metal atoms", "doubts": ["Some of these results are doubtful; see the notes after them."], "sort": "scission of its H–H bond on the face's metal atoms", "lengths_at_its_top_Å": {"H–H, parting": 1.07}, "bader_charge_of_the_gas's_atoms_at_its_end_e": -0.92, "barrier_eV": {"r²SCAN+rVV10": 0.33, "rev-vdW-DF2": 0.38, "optB88-vdW": 0.4, "spread": "0.07 eV (21%)"}, "top_eV": {"r²SCAN+rVV10": 0.13, "rev-vdW-DF2": 0.3, "optB88-vdW": 0.32, "spread": "0.19 eV (146%)"}, "reaction_energy_eV": {"r²SCAN+rVV10": -1.17, "rev-vdW-DF2": -0.83, "optB88-vdW": -0.94, "spread": "0.34 eV (29%)"}, "vibrations": "calculated", "log10_prefactor_per_second_at_250_C": 12.2, "notes_on_the_results": {"doubts": ["By r²SCAN+rVV10 at 250 °C its H could return within a second, so its rate holds only if that H is carried off."]}}, "log10_rate_of_the_fastest_reaction_per_site_per_second": {"r²SCAN+rVV10": [2.4, 2.7, 2.9], "rev-vdW-DF2": [0.4, 1.1, 1.5], "optB88-vdW": [0.2, 0.9, 1.4], "spread": [2.2, 1.8, 1.5]}, "other_reactions": [{"equation": "H₂ → H* + H*, with one H going to the face's N", "r²SCAN+rVV10": {"top_eV": 0.4, "reaction_energy_eV": -0.54}, "notes_on_the_results": {"doubts": ["At 250 °C its product mostly falls back."]}}], "notes_on_the_results": {"doubts": ["The single point of the bound molecule has a force of 0.13 eV/Å, where the run that made its structure had 0.02. That run had no spin, and the single point has moments."]}}}, "co_reactant_on_what_the_precursor_leaves_at_250_C": {"SiO₂": {"the_fragment": "It's the product of O–H* + MoCp₂H₂ → O–MoH(C₅H₅)₂* + H₂. The fragment is taken as given. By r²SCAN+rVV10 at 250 °C and 10 Pa it forms at 10^-2.7 s⁻¹ for each site. That first reaction has doubts of its own. An atom that is called the face's may be the fragment's.", "cell": "1.45 nm², 122 atoms before the gas, 1×1 k-points and 540 eV", "whole_molecule": {"held_by": "no bond or hydrogen bond, going by distances", "shortest_distances_Å": {"its H to the face's H": 2.27}, "bader_charge_of_the_bound_molecule_e": 0.0, "binding_energy_eV": {"r²SCAN+rVV10": -0.14, "rev-vdW-DF2": -0.14, "optB88-vdW": -0.16, "HSE06-D3(BJ)": -0.17, "ωB97M-V": -0.14, "spread": "0.03 eV (21%)"}, "vibrations": "calculated", "desorption": {"log10_prefactor_per_second_at_250_C": 13.1, "log10_rate_constant_per_second": {"r²SCAN+rVV10": [12.6, 12.7, 12.7], "rev-vdW-DF2": [12.5, 12.6, 12.7], "optB88-vdW": [12.3, 12.5, 12.6], "HSE06-D3(BJ)": [12.2, 12.4, 12.5], "ωB97M-V": [12.5, 12.6, 12.7], "spread": [0.4, 0.3, 0.2]}}}, "fastest_reaction_by_r²SCAN+rVV10_at_250_C": {"equation": "MoH(C₅H₅)₂* + H₂ → MoH₂(C₅H₅)₂* + H*, with that H on an atom that held the fragment, and then MoC₁₀H₁₂ leaves to the gas", "doubts": ["Its top is the highest structure on the lowest way through all that DFT's search calculated, and may be no true saddle.", "Some of these results are doubtful; see the notes after them."], "sort": "scission of its H–H bond across the fragment's bond to the face", "lengths_at_its_top_Å": {"H–H, parting": 0.76, "H–O, forming": 2.15, "Mo–H, forming": 2.48}, "barrier_eV": {"r²SCAN+rVV10": 1.22, "rev-vdW-DF2": 1.21, "optB88-vdW": 1.22, "HSE06-D3(BJ)": 1.23, "ωB97M-V": 1.26, "spread": "0.05 eV (4%)"}, "top_eV": {"r²SCAN+rVV10": 1.08, "rev-vdW-DF2": 1.07, "optB88-vdW": 1.06, "HSE06-D3(BJ)": 1.07, "ωB97M-V": 1.12, "spread": "0.06 eV (6%)"}, "reaction_energy_with_the_by_product_in_the_gas_eV": {"r²SCAN+rVV10": 0.87, "rev-vdW-DF2": 0.86, "optB88-vdW": 1.23, "HSE06-D3(BJ)": 0.81, "ωB97M-V": 0.92, "spread": "0.42 eV (48%)"}, "desorption_barrier_of_the_by_product_eV": {"r²SCAN+rVV10": 1.19, "rev-vdW-DF2": 1.1, "optB88-vdW": 1.38, "HSE06-D3(BJ)": 1.29, "ωB97M-V": 1.21, "spread": "0.28 eV (24%)"}, "vibrations": "calculated", "log10_prefactor_per_second_at_250_C": 11.6, "notes_on_the_results": {"doubts": ["An approximate top stands in for its transition state, so its rate is rough.", "Its by-product was taken away and the rest relaxed. A short scan of any bond that held it met nothing harder than the reaction itself, but no saddle was searched for, so the rate is an upper limit."]}}, "log10_rate_of_the_fastest_reaction_per_site_per_second": {"r²SCAN+rVV10": [-9.2, -6.6, -4.8], "rev-vdW-DF2": [-9.0, -6.5, -4.7], "optB88-vdW": [-8.9, -6.4, -4.6], "HSE06-D3(BJ)": [-9.0, -6.4, -4.7], "ωB97M-V": [-9.7, -7.0, -5.1], "spread": [0.8, 0.6, 0.5]}, "other_reactions": [{"equation": "MoH(C₅H₅)₂* + H₂ → MoH₂(C₅H₅)* + CpH", "doubts": ["Some of these results are doubtful; see the notes after them."], "r²SCAN+rVV10": {"top_eV": 1.73, "reaction_energy_with_the_by_product_in_the_gas_eV": 2.04}, "notes_on_the_results": {"doubts": ["Its top is a constrained structure, and no saddle."]}}]}}, "comparison": {"about": "These are calculated steps on ideal slabs, and no forecast of whether or where a film grows, even where the methods agree. A rule that we built on such steps called 22 of 50 published cases of selective deposition rightly (44%), where always saying “no selectivity” gets 25. What follows comes from the same states as the rates above. The precursor's uptake is how often an empty site gains it for at least a second. Where the bound molecule stays that long, every collision is assumed to count, less any that a calculated saddle before that state turns back. Otherwise it's the collisions times the chance of its likeliest reaction that leaves its central atom there. It has a range where a product can fall back or carry that atom off, or where the whole molecule, if it ignored its neighbours, would fill most sites but leaves within a second, as the further step that uses that state up takes a second or no time. Where r²SCAN+rVV10 has a by-product leave within that second, its calculated exit is the further step, and gives no range.", "log10_of_the_precursor's_uptake_on_TaN(100)_over_that_on_SiO₂": {"r²SCAN+rVV10": ["0.0 to 7.5", 6.9, 6.5], "rev-vdW-DF2": ["4.5 to 7.5", 6.9, 6.5], "optB88-vdW": ["0.0 to 2.9", 3.2, 3.4], "spread": [4.6, 3.7, 3.1]}, "at_250_C": "By r²SCAN+rVV10, on TaN(100) the precursor binds by 2.9 eV and stays, and is assumed to be taken up at every collision, which is an upper limit, as any barrier on its way in is left out. On TaN(100) its bound state already has a bond far longer than in the gas, and so is partly reacted. On SiO₂ the precursor is taken up by reacting (O–H* + MoCp₂H₂ → O–MoH(C₅H₅)₂* + H₂), at about 10^-3 s⁻¹. Its calculated uptake is at least tenfold faster on TaN(100) by all 3 methods. It's over 1 s⁻¹ on both by optB88-vdW."}, "run_times": {"about": "Measured hours of all the calculations that this pair draws on, most of which other records share. A card is a GPU.", "programs": ["dft", "dft", "PET-MAD-S 1.6.0", "simple-dftd3 1.7"], "r²SCAN+rVV10": {"core_hours": 4371.26}, "rev-vdW-DF2": {"core_hours": 183.47}, "optB88-vdW": {"core_hours": 146.39}, "HSE06-D3(BJ)": {"core_hours": 12.56, "card_hours": 0.06}, "ωB97M-V": {"core_hours": 52.5, "card_hours": 0.17}, "searches, and other runs": {"core_hours": 549.09, "card_hours": 0.19}}}